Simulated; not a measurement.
{"formula": "LaMg4Sn2", "space_group": "P4_2/mnm", "property": "optical response and colour of a metal", "method": {"name": "r²SCAN", "program": "dft", "known_error": "In our tests on 21 metals, its reflectance near 633 nm missed the measured one by 4 percentage points in the median, but by 19 to 28 in copper, TiN and AuAl₂, and in an earlier test by 38 in VN."}, "notes": ["The spectrum is that of independent particles, without local fields or spin–orbit coupling. The free electrons' damping isn't calculated, but taken as 0.1 eV. The transitions between bands are smeared by 0.1 eV, and their lifetimes, which would smooth peaks and dips, are left out.", "A reflectance is a flat surface's at normal incidence, and the colour is that of its mirror reflection in daylight. They and ε are means over polarisations. The film is free-standing and has that mean ε, and the sunlight is AM1.5G. The sphere is far smaller than the wavelength, and a value for a range is a mean over photon energy. The dip is the lowest clear local minimum from 390 to 750 nm, and its place is only rough.", "r²SCAN misplaces the f levels of La, so the transitions from or to them are unreliable.", "The lowest plasmon is taken as the first energy at which ε₁ rises through zero with an ε₂ under 2, or under 5 if that zero is sharp. The strongest peak of energy loss can lie far higher. Over 8 eV ε₁ often grazes zero, so the plasmon can be many eV wide, and another zero could have counted. Its energy hasn't been tested against measurement."], "structure": {"cell": {"a": 8.81, "c": 4.574}, "sites": [["La", "2a", 0, 0, 0], ["Mg", "8i", 0.153, 0.5928, 0], ["Sn", "4f", 0.2956, 0.2956, 0]], "relaxed_in": "r²SCAN", "starting_structure": "a calculated one from the Open Quantum Materials Database"}, "values": {"unscreened_plasma_energy_of_free_electrons_eV": 3.99, "least_unscreened_plasma_energy_over_polarisations_eV": 3.69, "polarisation_of_plasmon_and_onset": "along c", "lowest_plasmon_eV": 12.27, "interband_onset_eV": null, "reflectance_percent": {"450 nm": 56, "550 nm": 55, "633 nm": 58, "650 nm": 58}, "permittivity_at_633_nm": {"ε1": -3.2, "ε2": 23}, "dip_in_reflectance": {"wavelength_nm": 520, "reflectance_percent": 54}, "interband_ε2": {"0.5 eV": 39, "0.75 eV": 40, "1 eV": 36, "1.25 eV": 27, "1.5 eV": 22, "2 eV": 22, "3 eV": 15, "5 eV": 4.7}, "plasmonic_quality_−ε1/ε2_at_633_nm": 0.14, "colour_CIELAB": {"L*": 80, "a*": 3, "b*": 0, "C*": 3}, "sunlight_absorbed_by_an_opaque_piece_percent": 41, "daylight_through_a_10_nm_film_percent": 23, "width_of_hyperbolic_range_eV": 0.0, "absorption_of_a_small_sphere_in_water_um2_per_um3": {"400 to 700 nm": 15, "700 to 1350 nm": 5.3}, "mean_interband_ε2_from_800_to_2500_nm": 33}, "ground_state": {"method": "r²SCAN", "program": "dft", "energy_above_hull_meV_per_atom": 19, "magnetic_order": "none"}, "notes_on_the_results": {"notes": ["The free electrons' plasma energy is 3.99 eV (3.7 across c and 4.5 along c). The plasmon is given for light polarised along c, where the crystal conducts best. That polarisation's ε₁ first rises through zero at 1.31 eV, but with an ε₂ of 20 that is too damped to count as a plasmon. The lowest zero that is sharp, or has little loss, is the plasmon at 12.27 eV.", "For light polarised along c, the ε₂ of the transitions between bands is already over 1 at 0.3 eV, the lowest energy that is looked at, so no onset is given. A clear window, in which it stays under 1 just above the plasmon, is looked for only where the plasmon lies under 5 eV.", "At 633 nm, depending on the polarisation, it reflects 59% across c and 57% along c, a contrast of 2 points.", "The absorption of a small sphere of it in water has no strong, clear peak between 0.5 and 5 eV, but rises to 95 μm² per μm³ by 5 eV. The sphere's plasmon needs ε₁ near −3.5 and a small ε₂.", "From 1.32 eV to 1.90 eV, ε₁ is negative for one polarisation and positive for another, and that is the widest of several such stretches. But to count as hyperbolic it has to be larger in size than ε₂ in both, and no such range is 0.05 eV wide. Within that stretch it comes nearest at 1.77 eV, where ε is −3.4 + 25i across c and 3.3 + 24i along c."]}, "run_times": {"this_property": ["r²SCAN single point with independent-particle optics (14 atoms, 160 k-points, 80-point k-mesh for the optics, 204 bands, k·p interpolation between the k-points): 2.4 min on 4 vCPUs (AMD EPYC)."]}}